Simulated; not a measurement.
{"fragment": "F2", "formula": "F2", "face": "tetragonal MoSi₂(112)", "about": "Part of a network of reactions for the thermal atomic layer deposition of MoSi2 on itself. The slab was cut from the crystal at rev-vdW-DF2's lattice (a = 3.215, c = 7.867 Å), and is 8.3 Å thick, with its lowest 57% of atoms held and Si outermost. In rev-vdW-DF2 it had the lowest surface energy of 19 endings of 9 low-index faces that aren't polar, each in its smallest cell, at chemical potentials midway between those of the film's equilibria with its two neighbouring solids. In rev-vdW-DF2's tests of this slab with Cl, CO and an adatom, a finer k-mesh than the energies' moved an energy of adsorption by up to 0.02 eV (1.8%), a wider cell (where the site was the same) by 0.03 eV (2.3%), and more held layers by 0.09 eV (7.4%), where the percentages are of those energies' mean size. Its outer atoms shift off their symmetric places, in patterns that lie within 0.02 eV a cell of one another. The film is taken to be this form of the crystal, though it may grow in another, or be amorphous.", "method": "Plane-wave PAW DFT. rev-vdW-DF2 made the structures and vibrations, from starts that learned potentials proposed, and r²SCAN+rVV10, optB88-vdW and RPBE are single points on those structures. optB88-vdW is close kin to rev-vdW-DF2, so their agreement shows little, and RPBE has no dispersion, so it binds large fragments too weakly. A star marks what is adsorbed. Each fragment is alone in its cell on a clean face, where a film that grows is crowded and rough. Energies are electronic, with no zero-point energy unless they say so. The slab is Mo24Si60, with its lowest 48 atoms held, in a cell of 1.24 nm² by 25 Å, with a dipole correction. Its k-mesh is 2×2 shifted for structures and 3×3 for energies, which are extrapolated from a Gaussian smearing of 0.2 eV. Each energy had a search for lower electronic states. rev-vdW-DF2's also tested for a magnet, and the other methods have spin only where it found one. Free molecules and solids were relaxed in rev-vdW-DF2 too, in cells and meshes of their own, and each method has one cutoff for them and the slab. Atoms count as bonded within 1.22 times the sum of their covalent radii plus 0.1 Å, and hollows of different stacking aren't told apart. Wavenumbers are with the slab held still, so by the reduced mass the stretch of a bond to one of its atoms is too low, by up to about half where that atom is much the lighter.", "search": "The learned potential PET-MAD relaxed 40 starts, which were made by docking it at random sites. Another learned potential relaxed 48 more starts. DFT relaxed 4 of the proposed structures.", "known_errors": ["Against 9 binding energies of H, O and small molecules on Ru, Rh and Ir, derived from measurements, the mean absolute error was 0.33 eV (29% of the mean size) in rev-vdW-DF2, 0.49 (43%) in r²SCAN+rVV10, 0.33 (29%) in optB88-vdW and 0.29 (25%) in RPBE. In rev-vdW-DF2, all of them were too strong. RPBE's error is mostly that of NH₃ and two alkanes, which it binds too weakly or not at all. In rev-vdW-DF2, 7 differences between them of over 0.2 eV (0.61 on average) were 25% off, and 100% had the right sign. So rev-vdW-DF2 missed our pass mark (0.2 eV and 25%, with differences under 50% off and 85% right in sign). Trends between faces are barely tested. No measured case had a halogen, a precursor or a large ligand, or was on Mo or a compound.", "A random 75 early fragments were searched again, about three times as hard and from another seed. In rev-vdW-DF2 that found a state over 0.1 eV lower (3% of a mean formation energy) in 6 of them, by at most 0.8 eV. The larger ones among them had had about 50 to 65 starts on PET-MAD, where later ones have 112."], "first_starts_that_became_something_else_on_PET-MAD": {"2 F*": 40}, "outcome": "No minimum was found in which it stays whole. In rev-vdW-DF2 the lowest of its starts relaxed to 2 F*.", "run_times": ["a search for a fragment's poses with the learned potential PET-MAD (86 atoms): 138 s on 16 vCPUs (AMD EPYC).", "relaxations with a learned potential, and not DFT (86 atoms): 11 s on one shared H100.", "rev-vdW-DF2 relaxation of a slab, 5 runs (84 to 86 atoms): 23 to 216 s each on 16 vCPUs (AMD EPYC).", "rev-vdW-DF2 single point on a slab, with a search for lower electronic states, 2 runs (84 atoms): 16 to 186 s each on 16 vCPUs (AMD EPYC).", "r²SCAN+rVV10 single point on a slab, with a search for lower electronic states (84 atoms): 92 s on 16 vCPUs (AMD EPYC).", "optB88-vdW single point on a slab, with a search for lower electronic states (84 atoms): 29 s on 16 vCPUs (AMD EPYC).", "RPBE single point on a slab, with a search for lower electronic states (84 atoms): 41 s on 16 vCPUs (AMD EPYC)."]}